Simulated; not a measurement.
{"subject": "A step of wet etching: the Ge–S bond of Ge(OH)₃–SGeH₃, attacked in water by H₃O⁺ (hydrolysis), with 3 further water molecules", "context": "The cluster is a free molecule that stands for one site of sulfur-passivated germanium, with no lattice to hold it. The etchant is met in acid baths. Clusters and etchants are crossed systematically, so this needn't be a workable etch, and one step's rate isn't a film's etch rate.", "cluster_smiles": "[OH][Ge:1]([OH])([OH])[S:2][GeH3]", "etchant_smiles": "[OH3+:3]", "numbered_atoms": "1 is the centre, 2 leaves it, and 3 or an atom like it attacks. Protons on N, O, S and halogens are free to move, so the names are of the starting forms.", "total_charge": 1, "method": {"search": "A learned potential (OrbMol-v2), with a correction for the solvent that we fitted to DFT, searched at random for the complexes, intermediates and saddles, with protons passing directly or by way of the other molecules. It kept only paths on which the named etchant breaks the named bond, though a water may bind the centre too, and which leave the cluster's other bonds whole. So an attack by another of the molecules, on another bond or on a capping group may be faster. Most of that search ran on a quicker network that we taught to copy the potential, which then refined the lowest. All structures are closed shells, so no path by way of radicals, or of the solid's own electrons and holes, was searched.", "structures_and_vibrations": "B3LYP-D4 in PySCF, in a C-PCM continuum of water with SMD's radii (but at least 2 Å for metals), then converged the lowest candidates, followed each saddle downhill to both its ends by relaxations in short steps, and gave the vibrations, by differences of its forces. Its basis is def2-SVP on H to F, and def2-TZVP on heavier atoms without the main groups' f functions, with diffuse functions on N, chalcogens and halogens. Every structure, vibration and energy here is from DFT or beyond. ", "energies": "Final energies are single points by PySCF, in the def2-TZVPD basis with density fitting, in SMD's continuum of water at 25 °C, with SMD18's radii for Br and I and at least 2 Å for each metal. Elements past Kr have def2's scalar-relativistic core potentials, and there is no other relativity, no spin–orbit coupling and no counterpoise correction. The second continuum is C-PCM, with 1.2 times the van der Waals radii (1.32 Å for H, and at least 2.4 Å for metals) and no surface tensions. The values in a vacuum are on the same structures. There most ions with two or more negative charges don't bind their last electrons, which only the basis holds in. CCSD(T) is a composite estimate of its basis limit in a vacuum, with ωB97M-V's solvation energy added: Hartree–Fock in quadruple zeta, MP2's correlation extrapolated from triple and quadruple zeta (both by PySCF), and Psi4's DLPNO-CCSD(T) less its local MP2 in triple zeta, with its normal cut-offs, but for a tight one on pairs and looser ones on triples. The bases are jun-cc-pV(n+d)Z for H, B to F and Al to Cl, cc-pwCVnZ for the d block, and aug-cc-pwCVnZ less its highest diffuse shell for the heavier p block, with core potentials from Cu on. The d block's outer cores and the heavier p block's d shells are correlated, and other cores are frozen. On 14 small reactions of ours, the local approximation was 0.014 eV (0.6% of their mean size) from canonical CCSD(T) on average, and at most 0.04 eV (3%), and bound every complex a little too weakly.", "charges_and_bond_orders": "Charges, Wiberg's bond orders (both in intrinsic atomic orbitals) and frontier levels are ωB97M-V's in SMD. Atoms are numbered by their lines in that point's own structure, and angles are in degrees.", "free_energies": "A free energy adds to each method's energy the zero-point and thermal terms of a rigid rotor and harmonic oscillator, with Grimme's free-rotor entropy for soft modes, at 1 mol/L. Each state is the lowest arrangement that was found for it, with no symmetry number or entropy of conformers, so values are for one bond. Changes of conformer and of hydrogen bonds, the moves of protons away from an intermediate's centre or within the reactants' and products' complexes, and a metal's uptake of water are all taken to be fast.", "barriers_and_rates": "The barrier is the largest rise in free energy along the path, from the separate reactants, their complex, or any intermediate that is reached before that rise's top. B3LYP-D4, with estimated thermal terms, judges which minima off the path are so reached. But where such a minimum seemed deep enough to raise the barrier, and its way in lay within about 30 kJ/mol of that top, ωB97M-V at 25 °C settles it for all methods. Every method's barrier is along the path that is lowest by ωB97M-V, which needn't be its own lowest. Rates are Eyring's, with no tunnelling or recrossing. The continuum is that of pure water at 25 °C at every temperature, which is a rough stand-in for a hot or concentrated bath, and its own entropy is counted in the energy. Bringing molecules together costs a gas's entropy here, so a barrier from the separate reactants probably grows too fast with temperature, by roughly 15 kJ/mol in 100 K, and these rates give no reliable activation energy."}, "known_errors": "These calculations missed their check against measurements, in every method. On 31 measured rates of molecules in water, ωB97M-V's barriers are 13 kJ/mol (17%) off on average, which is over a hundredfold in rate. It orders 49 of 53 clearly different pairs of molecules' rates rightly, but its differences are about as far off as the measured ones are large. Against 19 etch rates of Si, Ge and their compounds, each taken as one site's barrier, it's 27 kJ/mol (30%) off, and orders only 16 of 21 clear pairs rightly, so it doesn't predict selectivities. Its 22 activation energies are 30 kJ/mol (51%) too low on average. No molecule tested an oxidation, fluoride's attack on Si, or any bond of Si or Ge but Si–O, and nothing tested HfO₂, ZrO₂, a low-k film or any III–V compound but AlN. H₃O⁺ has to stay beside the bond, and one of its own few waters attacks, so its barrier is probably higher than in a bath. Water's own path also runs in such a bath, so a barrier above water's doesn't mean that this etchant slows the step. In our own tests, three new searches in place of the one, with an earlier and less thorough way of following them up, moved 102 barriers by 4 kJ/mol (6%) on average, 13 of them by over 10, and by at most 26. Converging and vibrating the structures again in a triple-zeta basis on every atom moved 21 smaller cases' barriers by 1.2 kJ/mol (1.4%) on average, and by at most 4. The forces leave out the grid's response. Adding it, on a finer grid, moved 34 structures' free energies by 0.3 kJ/mol on average (0.4% of a typical barrier), and by at most 3.", "separate_reactants": {"about": "The zero of every level is the cluster alone at 1 mol/L, and the etchant together with its waters at 1 mol/L, each in the continuum.", "cluster": {"centre": "Ge2", "centre's_charge": 1.52, "centre's_neighbours": [{"atoms": "Ge2–S5", "group": "S(Ge), which leaves", "length_ang": 2.2, "bond_order": 0.97, "charge": -0.47, "hydrogen_bonds_accepted": 0}, {"atoms": "Ge2–O1", "group": "OH", "length_ang": 1.785, "bond_order": 0.76, "charge": -0.87, "hydrogen_bonds_accepted": 0, "angle_from_the_leaving_atom": 116}, {"atoms": "Ge2–O3", "group": "OH", "length_ang": 1.785, "bond_order": 0.76, "charge": -0.87, "hydrogen_bonds_accepted": 0, "angle_from_the_leaving_atom": 117}, {"atoms": "Ge2–O4", "group": "OH", "length_ang": 1.79, "bond_order": 0.77, "charge": -0.87, "hydrogen_bonds_accepted": 0, "angle_from_the_leaving_atom": 103}], "highest_filled_eV": -9.666, "lowest_empty_eV": 0.459}, "etchant_with_its_waters": {"molecules": "H₃O⁺ + 3 H₂O", "highest_filled_eV": -12.24, "imaginary_modes_counted_as_real_per_cm": ["30i"]}}, "mechanism": "associative: the centre takes a new group, and the bond breaks afterwards", "lowest_path_found": [{"point": "the reactants' complex", "molecules": "Ge₂H₆SO₃ + H₃O⁺ + 3 H₂O", "free_energy_at_25_C_kJ_per_mol": {"ωB97M-V": 26.9, "PBE0-D3(BJ)": 17.9, "r²SCAN-D4": 20.0, "LC-ωPBE-D3(BJ)": 27.4, "ωB97M-V in C-PCM": 25.8}, "energy_without_thermal_terms_by_ωB97M-V_kJ_per_mol": -43.0, "centre": "Ge2", "centre's_charge": 1.53, "centre's_neighbours": [{"atoms": "Ge2–S5", "group": "S(Ge), which leaves", "length_ang": 2.195, "bond_order": 1.0, "charge": -0.45, "hydrogen_bonds_accepted": 0}, {"atoms": "Ge2–O1", "group": "OH", "length_ang": 1.788, "bond_order": 0.74, "charge": -0.83, "hydrogen_bonds_accepted": 1, "angle_from_the_leaving_atom": 115}, {"atoms": "Ge2–O3", "group": "OH", "length_ang": 1.788, "bond_order": 0.73, "charge": -0.83, "hydrogen_bonds_accepted": 1, "angle_from_the_leaving_atom": 115}, {"atoms": "Ge2–O4", "group": "OH", "length_ang": 1.786, "bond_order": 0.75, "charge": -0.82, "hydrogen_bonds_accepted": 1, "angle_from_the_leaving_atom": 111}]}, {"point": "saddle 1", "what": "Between the two ends of its descents, Ge2–O8 forms, H18 moves from O10 to S5 and H21 moves from O9 to O10.", "unstable_mode_per_cm": "469i", "that_mode_mostly_changes": ["O10–H18", "S5–H18"], "free_energy_at_25_C_kJ_per_mol": {"ωB97M-V": 104.0, "PBE0-D3(BJ)": 100.0, "r²SCAN-D4": 88.2, "LC-ωPBE-D3(BJ)": 105.4, "ωB97M-V in C-PCM": 104.2}, "energy_without_thermal_terms_by_ωB97M-V_kJ_per_mol": 37.9, "centre": "Ge2", "centre's_charge": 1.58, "centre's_neighbours": [{"atoms": "Ge2–S5", "group": "SH(Ge), which leaves", "length_ang": 2.374, "bond_order": 0.65, "charge": -0.28, "hydrogen_bonds_accepted": 0}, {"atoms": "Ge2–O1", "group": "OH", "length_ang": 1.805, "bond_order": 0.7, "charge": -0.83, "hydrogen_bonds_accepted": 1, "angle_from_the_leaving_atom": 93}, {"atoms": "Ge2–O3", "group": "OH", "length_ang": 1.783, "bond_order": 0.78, "charge": -0.86, "hydrogen_bonds_accepted": 0, "angle_from_the_leaving_atom": 94}, {"atoms": "Ge2–O4", "group": "OH", "length_ang": 1.791, "bond_order": 0.76, "charge": -0.86, "hydrogen_bonds_accepted": 0, "angle_from_the_leaving_atom": 88}, {"atoms": "Ge2–O8", "group": "OH₂", "length_ang": 2.085, "bond_order": 0.36, "charge": -0.69, "hydrogen_bonds_accepted": 0, "angle_from_the_leaving_atom": 176}], "other_changing_bonds": [{"atoms": "S5–H18", "length_ang": 1.51, "bond_order": 0.66}, {"atoms": "O10–H18", "length_ang": 1.409, "bond_order": 0.27}]}, {"point": "intermediate 1", "what": "an adduct", "molecules": "Ge₂H₉SO₄⁺ + 3 H₂O", "free_energy_at_25_C_kJ_per_mol": {"ωB97M-V": 84.3, "PBE0-D3(BJ)": 89.7, "r²SCAN-D4": 80.4, "LC-ωPBE-D3(BJ)": 90.1, "ωB97M-V in C-PCM": 80.1}, "energy_without_thermal_terms_by_ωB97M-V_kJ_per_mol": 20.6, "centre": "Ge2", "centre's_charge": 1.66, "centre's_neighbours": [{"atoms": "Ge2–S5", "group": "SH(Ge), which leaves", "length_ang": 2.691, "bond_order": 0.36, "charge": -0.23, "hydrogen_bonds_accepted": 0}, {"atoms": "Ge2–O1", "group": "OH", "length_ang": 1.779, "bond_order": 0.78, "charge": -0.85, "hydrogen_bonds_accepted": 0, "angle_from_the_leaving_atom": 88}, {"atoms": "Ge2–O3", "group": "OH", "length_ang": 1.779, "bond_order": 0.78, "charge": -0.85, "hydrogen_bonds_accepted": 0, "angle_from_the_leaving_atom": 92}, {"atoms": "Ge2–O4", "group": "OH", "length_ang": 1.77, "bond_order": 0.8, "charge": -0.87, "hydrogen_bonds_accepted": 0, "angle_from_the_leaving_atom": 81}, {"atoms": "Ge2–O9", "group": "OH₂", "length_ang": 1.921, "bond_order": 0.49, "charge": -0.69, "hydrogen_bonds_accepted": 0, "angle_from_the_leaving_atom": 177}]}, {"point": "saddle 2", "what": "Between the two ends of its descents, Ge2–S5 breaks and H24 moves from O10 to O9.", "unstable_mode_per_cm": "547i", "that_mode_mostly_changes": ["O10–H24", "O9–H24"], "free_energy_at_25_C_kJ_per_mol": {"ωB97M-V": 88.7, "PBE0-D3(BJ)": 89.2, "r²SCAN-D4": 80.0, "LC-ωPBE-D3(BJ)": 91.0, "ωB97M-V in C-PCM": 89.0}, "energy_without_thermal_terms_by_ωB97M-V_kJ_per_mol": 31.5, "centre": "Ge2", "centre's_charge": 1.69, "centre's_neighbours": [{"atoms": "Ge2–S5", "group": "SH(Ge), which leaves", "length_ang": 2.717, "bond_order": 0.32, "charge": -0.22, "hydrogen_bonds_accepted": 0}, {"atoms": "Ge2–O1", "group": "OH", "length_ang": 1.777, "bond_order": 0.79, "charge": -0.85, "hydrogen_bonds_accepted": 0, "angle_from_the_leaving_atom": 81}, {"atoms": "Ge2–O3", "group": "OH", "length_ang": 1.795, "bond_order": 0.73, "charge": -0.83, "hydrogen_bonds_accepted": 1, "angle_from_the_leaving_atom": 83}, {"atoms": "Ge2–O4", "group": "OH", "length_ang": 1.767, "bond_order": 0.79, "charge": -0.88, "hydrogen_bonds_accepted": 0, "angle_from_the_leaving_atom": 84}, {"atoms": "Ge2–O10", "group": "OH", "length_ang": 1.897, "bond_order": 0.54, "charge": -0.75, "hydrogen_bonds_accepted": 1, "angle_from_the_leaving_atom": 178}], "other_changing_bonds": [{"atoms": "O9–H24", "length_ang": 1.201, "bond_order": 0.42}, {"atoms": "O10–H24", "length_ang": 1.217, "bond_order": 0.41}]}, {"point": "the products' complex", "molecules": "GeH₄O₄ + GeH₄S + H₃O⁺ + 2 H₂O", "energy_without_thermal_terms_by_ωB97M-V_kJ_per_mol": -9.4, "centre": "Ge2", "centre's_charge": 1.81, "centre's_neighbours": [{"atoms": "Ge2–S5", "group": "SH(Ge), which leaves", "length_ang": 4.36, "bond_order": 0, "charge": -0.34, "hydrogen_bonds_accepted": 1}, {"atoms": "Ge2–O1", "group": "OH", "length_ang": 1.781, "bond_order": 0.75, "charge": -0.82, "hydrogen_bonds_accepted": 1}, {"atoms": "Ge2–O3", "group": "OH", "length_ang": 1.768, "bond_order": 0.81, "charge": -0.85, "hydrogen_bonds_accepted": 0}, {"atoms": "Ge2–O4", "group": "OH", "length_ang": 1.779, "bond_order": 0.75, "charge": -0.83, "hydrogen_bonds_accepted": 1}, {"atoms": "Ge2–O7", "group": "OH", "length_ang": 1.774, "bond_order": 0.77, "charge": -0.83, "hydrogen_bonds_accepted": 1}]}], "barrier": {"range_over_the_methods_kJ_per_mol": 17.2, "that_range_as_percent_of_ωB97M-V's_barrier": 17, "by_ωB97M-V_it_runs": "from the separate reactants to saddle 1", "its_parts_by_ωB97M-V_kJ_per_mol": {"energy_in_a_vacuum": -1.6, "the_continuum": 39.5, "zero_point_energy": 3.5, "thermal_enthalpy": -6.1, "minus_T_times_entropy": 68.7}, "the_same_rise_by_the_structures'_B3LYP-D4_kJ_per_mol": 105.0}, "rates": [{"celsius": 25, "barrier_by_ωB97M-V_kJ_per_mol": 104.0, "log10_of_the_rate_per_second_with_1_mol_per_L_of_etchant": {"ωB97M-V": -5.4, "PBE0-D3(BJ)": -4.7, "r²SCAN-D4": -2.7, "LC-ωPBE-D3(BJ)": -5.7, "ωB97M-V in C-PCM": -5.5}, "log10_of_the_dilute_rate_constant_from_the_separate_reactants_by_ωB97M-V_L_per_mol_s": -5.4}, {"celsius": 80, "barrier_by_ωB97M-V_kJ_per_mol": 116.1, "log10_of_the_rate_per_second_with_1_mol_per_L_of_etchant": {"ωB97M-V": -4.3, "PBE0-D3(BJ)": -3.7, "r²SCAN-D4": -2.0, "LC-ωPBE-D3(BJ)": -4.5, "ωB97M-V in C-PCM": -4.3}}, {"celsius": 160, "barrier_by_ωB97M-V_kJ_per_mol": 133.5, "log10_of_the_rate_per_second_with_1_mol_per_L_of_etchant": {"ωB97M-V": -3.1, "PBE0-D3(BJ)": -2.7, "r²SCAN-D4": -1.2, "LC-ωPBE-D3(BJ)": -3.3, "ωB97M-V in C-PCM": -3.2}}], "another_path": {"mechanism": "associative: the centre takes a new group, and the bond breaks afterwards", "points": ["the reactants' complex", {"point": "saddle 3", "what": "Between the two ends of its descents, Ge2–O10 forms and H24 moves from O7 to O3.", "unstable_mode_per_cm": "526i", "that_mode_mostly_changes": ["O7–H24", "O3–H24"], "free_energy_at_25_C_kJ_per_mol": {"ωB97M-V": 44.5, "PBE0-D3(BJ)": 43.4, "r²SCAN-D4": 38.4, "LC-ωPBE-D3(BJ)": 48.1, "ωB97M-V in C-PCM": 48.0}, "energy_without_thermal_terms_by_ωB97M-V_kJ_per_mol": -19.5, "note": "By ωB97M-V, with the thermal terms, it lies under a neighbouring minimum, and so is no barrier from that side.", "centre": "Ge2", "centre's_charge": 1.49, "centre's_neighbours": [{"atoms": "Ge2–S5", "group": "S(Ge), which leaves", "length_ang": 2.208, "bond_order": 0.97, "charge": -0.45, "hydrogen_bonds_accepted": 0}, {"atoms": "Ge2–O1", "group": "OH", "length_ang": 1.786, "bond_order": 0.75, "charge": -0.83, "hydrogen_bonds_accepted": 1, "angle_from_the_leaving_atom": 119}, {"atoms": "Ge2–O3", "group": "OH₂", "length_ang": 1.89, "bond_order": 0.55, "charge": -0.74, "hydrogen_bonds_accepted": 0, "angle_from_the_leaving_atom": 97}, {"atoms": "Ge2–O4", "group": "OH", "length_ang": 1.783, "bond_order": 0.78, "charge": -0.85, "hydrogen_bonds_accepted": 0, "angle_from_the_leaving_atom": 121}, {"atoms": "Ge2–O10", "group": "OH₂", "length_ang": 2.393, "bond_order": 0.2, "charge": -0.73, "hydrogen_bonds_accepted": 0, "angle_from_the_leaving_atom": 91}], "other_changing_bonds": [{"atoms": "O3–H24", "length_ang": 1.207, "bond_order": 0.42}, {"atoms": "O7–H24", "length_ang": 1.208, "bond_order": 0.42}]}, {"point": "intermediate 2", "what": "an adduct", "molecules": "Ge₂H₉SO₄⁺ + 3 H₂O", "free_energy_at_25_C_kJ_per_mol": {"ωB97M-V": 48.7, "PBE0-D3(BJ)": 51.3, "r²SCAN-D4": 47.7, "LC-ωPBE-D3(BJ)": 54.0, "ωB97M-V in C-PCM": 53.5}, "energy_without_thermal_terms_by_ωB97M-V_kJ_per_mol": -29.0, "centre": "Ge2", "centre's_charge": 1.49, "centre's_neighbours": [{"atoms": "Ge2–S5", "group": "S(Ge), which leaves", "length_ang": 2.209, "bond_order": 0.97, "charge": -0.45, "hydrogen_bonds_accepted": 0}, {"atoms": "Ge2–O1", "group": "OH", "length_ang": 1.789, "bond_order": 0.75, "charge": -0.83, "hydrogen_bonds_accepted": 1, "angle_from_the_leaving_atom": 120}, {"atoms": "Ge2–O3", "group": "OH₂", "length_ang": 1.984, "bond_order": 0.44, "charge": -0.69, "hydrogen_bonds_accepted": 0, "angle_from_the_leaving_atom": 92}, {"atoms": "Ge2–O4", "group": "OH", "length_ang": 1.784, "bond_order": 0.78, "charge": -0.85, "hydrogen_bonds_accepted": 0, "angle_from_the_leaving_atom": 121}, {"atoms": "Ge2–O10", "group": "OH₂", "length_ang": 2.133, "bond_order": 0.33, "charge": -0.69, "hydrogen_bonds_accepted": 0, "angle_from_the_leaving_atom": 96}]}, {"point": "saddle 4", "what": "Between the two ends of its descents, H20 moves from O8 to S5 and H21 moves from O4 to O8.", "unstable_mode_per_cm": "822i", "that_mode_mostly_changes": ["O8–H20", "S5–H20"], "free_energy_at_25_C_kJ_per_mol": {"ωB97M-V": 105.2, "PBE0-D3(BJ)": 100.0, "r²SCAN-D4": 88.6, "LC-ωPBE-D3(BJ)": 104.5, "ωB97M-V in C-PCM": 102.7}, "energy_without_thermal_terms_by_ωB97M-V_kJ_per_mol": 52.0, "centre": "Ge2", "centre's_charge": 1.58, "centre's_neighbours": [{"atoms": "Ge2–S5", "group": "SH(Ge), which leaves", "length_ang": 2.431, "bond_order": 0.61, "charge": -0.34, "hydrogen_bonds_accepted": 0}, {"atoms": "Ge2–O1", "group": "OH", "length_ang": 1.796, "bond_order": 0.75, "charge": -0.87, "hydrogen_bonds_accepted": 0, "angle_from_the_leaving_atom": 87}, {"atoms": "Ge2–O3", "group": "OH", "length_ang": 1.791, "bond_order": 0.76, "charge": -0.86, "hydrogen_bonds_accepted": 0, "angle_from_the_leaving_atom": 97}, {"atoms": "Ge2–O4", "group": "OH", "length_ang": 1.807, "bond_order": 0.71, "charge": -0.84, "hydrogen_bonds_accepted": 1, "angle_from_the_leaving_atom": 90}, {"atoms": "Ge2–O10", "group": "OH₂", "length_ang": 1.996, "bond_order": 0.42, "charge": -0.7, "hydrogen_bonds_accepted": 0, "angle_from_the_leaving_atom": 178}], "other_changing_bonds": [{"atoms": "S5–H20", "length_ang": 1.555, "bond_order": 0.6}, {"atoms": "O8–H20", "length_ang": 1.336, "bond_order": 0.32}]}, "intermediate 1", "saddle 2", "the products' complex"], "barrier_at_25_C_kJ_per_mol": {"ωB97M-V": 105.2, "PBE0-D3(BJ)": 100.0, "r²SCAN-D4": 88.6, "LC-ωPBE-D3(BJ)": 104.5, "ωB97M-V in C-PCM": 102.7}}, "net_reaction": {"about": "That bond's reaction with the neutral reagent, between separate molecules in the continuum with no explicit water, each at 1 mol/L but for water, which is pure. Against eight measured equilibria, ωB97M-V's net reactions are 28 kJ/mol (109%) too favourable for the four in which HF replaces a borate's OH, and 6 (47%) off on average for the rest.", "smiles": "O + [OH][Ge]([OH])([OH])[S][GeH3] >> [OH][Ge]([OH])([OH])[OH] + [SH][GeH3]", "free_energy_at_25_C_kJ_per_mol": {"ωB97M-V": 1.9, "PBE0-D3(BJ)": 8.8, "r²SCAN-D4": 2.4, "LC-ωPBE-D3(BJ)": 4.1, "CCSD(T)": 3.5, "ωB97M-V in C-PCM": -1.7}, "energy_without_thermal_terms_by_ωB97M-V_kJ_per_mol": 25.1}, "other_saddles_or_held_points": {"about": "These are the structures' own B3LYP-D4 energies, with no thermal terms, above the reactants' complex. None is on the paths above.", "list": [{"between": ["the reactants' complex", "an adduct"], "is_a_saddle": true, "energy_kJ_per_mol": 48.1, "changing_bonds_ang": ["Ge–O 2.88"]}, {"between": ["an adduct", "an adduct"], "is_a_saddle": true, "energy_kJ_per_mol": 91.0, "changing_bonds_ang": ["O–H 1.17", "O–H 1.26"]}, {"between": ["intermediate 1", "a side reaction's product"], "is_a_saddle": true, "energy_kJ_per_mol": 94.7, "changing_bonds_ang": ["O–Ge 2.05", "S–H 1.50", "O–H 1.43"]}, {"between": ["the products' complex", "an adduct"], "is_a_saddle": true, "energy_kJ_per_mol": 118.8, "changing_bonds_ang": ["Ge–S 2.57", "S–H 1.57", "O–H 1.31"]}, {"between": ["the products' complex", "an adduct"], "is_a_saddle": true, "energy_kJ_per_mol": 123.9, "changing_bonds_ang": ["Ge–S 2.42", "S–H 1.57", "O–H 1.42", "O–H 1.07", "O–H 1.02", "O–H 1.31"]}, {"between": ["the products' complex", "intermediate 2"], "is_a_saddle": true, "energy_kJ_per_mol": 133.5, "changing_bonds_ang": ["Ge–S 2.47", "S–H 1.51", "O–H 1.40"]}]}, "starts_in_the_search": 9086, "series": ["Ge(OH)₃ bound to a bridge or a halogen, in which what changes is the group that leaves", "Ge(OH)₃–SGeH₃ with each etchant"], "structures_ang": {"the separate cluster": ["O -0.268 1.751 0.794", "Ge 0.867 0.628 -0.005", "O 1.536 -0.147 1.457", "O 2.142 1.496 -0.912", "S -0.013 -0.709 -1.515", "Ge -1.829 -1.496 -0.367", "H -0.791 2.261 0.155", "H 2.178 -0.843 1.243", "H 2.699 2.042 -0.332", "H -1.344 -2.040 0.982", "H -2.348 -2.597 -1.298", "H -2.829 -0.345 -0.203"], "the reactants' complex": ["O 0.193 -1.457 0.433", "Ge 0.895 0.061 1.066", "O 1.197 1.034 -0.403", "O -0.447 0.892 1.900", "S 2.627 -0.184 2.392", "Ge 4.033 -1.350 1.000", "O -2.641 0.549 -1.492", "O -2.555 2.040 0.587", "O -2.336 -1.799 -0.516", "O -0.389 1.003 -2.621", "H 0.853 -2.102 0.127", "H 1.701 1.849 -0.239", "H -0.717 0.472 2.734", "H 3.196 -2.439 0.318", "H 5.071 -1.909 1.978", "H 4.631 -0.356 -0.003", "H -2.576 -0.403 -1.104", "H -1.757 0.715 -1.993", "H -2.635 1.186 -0.683", "H -1.779 1.683 1.086", "H -2.336 2.964 0.391", "H -1.434 -1.732 -0.116", "H -2.936 -1.997 0.221", "H 0.241 0.996 -1.858", "H -0.099 0.285 -3.206"], "saddle 1": ["O 0.023 0.764 0.880", "Ge -0.774 0.777 -0.739", "O -2.083 1.951 -1.034", "O -0.172 -0.268 -2.064", "S -2.263 -0.980 -0.161", "Ge -2.689 -0.568 2.066", "O 2.950 1.020 -1.008", "O 0.648 2.216 -1.245", "O 1.986 -1.104 0.599", "O -0.045 -2.848 0.157", "H 0.469 1.607 1.069", "H -1.748 2.848 -1.199", "H 0.536 0.152 -2.580", "H -2.902 0.943 2.172", "H -1.479 -1.087 2.844", "H -3.965 -1.372 2.341", "H 1.583 1.813 -1.203", "H -1.140 -1.969 0.040", "H 3.315 0.716 -1.854", "H 0.546 2.615 -2.126", "H 0.766 -2.294 0.334", "H 2.538 -1.307 1.371", "H 1.334 -0.426 0.902", "H 2.733 0.200 -0.508", "H -0.168 -3.401 0.947"], "intermediate 1": ["O -2.338 0.543 -1.409", "Ge -1.140 0.177 -0.145", "O -1.634 -0.874 1.202", "O 0.393 1.059 -0.098", "S -1.974 2.378 1.158", "Ge -0.538 2.456 2.969", "O 0.754 -0.797 -3.254", "O 2.464 -0.402 -1.136", "O -0.594 -1.372 -1.142", "O 1.358 -2.689 0.039", "H -2.724 1.431 -1.352", "H -1.727 -0.418 2.054", "H 1.151 0.542 -0.478", "H -1.306 3.239 4.036", "H 0.671 3.199 2.401", "H -0.249 1.004 3.359", "H 0.471 0.015 -3.702", "H 1.538 -0.543 -2.715", "H -3.045 1.885 1.821", "H 2.328 -1.261 -0.681", "H 3.384 -0.145 -0.972", "H 0.081 -1.943 -0.658", "H -0.160 -1.144 -2.042", "H 1.302 -2.745 1.007", "H 1.534 -3.596 -0.262"], "saddle 2": ["O -2.327 1.118 1.075", "Ge -0.790 0.706 0.284", "O -0.536 -0.951 -0.358", "O 0.627 1.665 0.729", "S -0.396 -0.502 2.686", "Ge -2.124 -2.005 2.850", "O 2.162 -1.643 -0.537", "O 2.595 0.957 -1.062", "O 0.826 1.764 -2.800", "O -1.114 1.570 -1.374", "H -2.847 1.726 0.521", "H -0.793 -0.994 -1.295", "H 1.391 1.484 0.126", "H -1.621 -3.120 3.772", "H -3.243 -1.169 3.477", "H -2.456 -2.497 1.439", "H 2.499 -1.937 0.323", "H 1.198 -1.500 -0.399", "H 0.536 -1.391 2.279", "H 3.522 1.241 -1.066", "H 2.585 -0.024 -0.889", "H 0.766 1.163 -3.562", "H 1.588 1.436 -2.223", "H -0.163 1.656 -2.127", "H -1.886 1.245 -1.867"], "the products' complex": ["O 1.208 -0.548 -0.438", "Ge 0.154 -1.400 0.718", "O 0.979 -1.850 2.215", "O -1.265 -0.442 1.199", "S 2.659 2.167 0.614", "Ge 0.881 2.648 1.959", "O -0.417 -2.748 -0.284", "O -2.061 1.289 -0.830", "O -1.288 -2.048 -2.821", "O -0.343 0.280 -2.415", "H 1.704 0.209 -0.041", "H 1.832 -2.291 2.058", "H -1.110 0.066 2.015", "H -0.235 2.994 0.967", "H 0.565 1.394 2.784", "H 1.259 3.839 2.851", "H -0.827 -2.559 -3.505", "H 3.445 1.690 1.604", "H -1.022 -3.344 0.189", "H -1.855 0.733 -0.041", "H -1.831 2.195 -0.568", "H -0.744 -0.636 -2.683", "H -0.999 -2.432 -1.959", "H 0.372 0.038 -1.750", "H -1.063 0.754 -1.838"], "saddle 3": ["O -0.640 0.688 -0.780", "Ge 0.214 1.224 0.695", "O -1.331 1.424 1.763", "O 0.599 2.959 0.841", "S 1.225 -0.272 1.967", "Ge 1.738 -1.931 0.482", "O -2.820 -0.460 2.007", "O -2.373 -1.409 -0.364", "O 1.117 -0.111 -2.757", "O 2.135 1.367 -0.725", "H 2.014 0.820 -1.536", "H -1.831 2.236 1.573", "H 1.375 3.171 0.296", "H 2.065 -3.095 1.426", "H 0.506 -2.205 -0.386", "H 2.953 -1.499 -0.347", "H -0.057 0.400 -1.522", "H -2.739 -0.925 1.106", "H -3.744 -0.173 2.099", "H -1.843 -2.221 -0.343", "H -1.729 -0.691 -0.587", "H 1.028 0.200 -3.672", "H 1.278 -1.067 -2.817", "H -2.101 0.505 1.902", "H 2.963 1.067 -0.319"], "intermediate 2": ["O -0.779 0.780 -0.817", "Ge 0.262 1.259 0.558", "O -1.322 1.545 1.718", "O 0.602 2.991 0.813", "S 1.084 -0.275 1.918", "Ge 1.739 -1.921 0.474", "O -2.915 -0.399 2.051", "O -2.317 -1.485 -0.336", "O 0.980 -0.078 -2.829", "O 1.922 1.278 -0.782", "H 1.790 0.725 -1.604", "H -1.849 2.333 1.498", "H 1.351 3.278 0.266", "H 1.888 -3.120 1.417", "H 0.633 -2.119 -0.568", "H 3.071 -1.511 -0.166", "H -0.277 0.500 -1.615", "H -2.640 -0.959 2.793", "H -2.749 -0.934 1.228", "H -1.693 -2.226 -0.289", "H -1.759 -0.705 -0.562", "H 1.047 0.260 -3.736", "H 1.111 -1.038 -2.889", "H -1.977 0.754 1.874", "H 2.797 1.067 -0.415"], "saddle 4": ["O 0.486 0.480 1.881", "Ge 0.280 -0.219 0.240", "O 0.749 -1.916 -0.092", "O -0.533 0.770 -1.035", "S 2.419 0.794 -0.316", "Ge 2.871 -0.013 -2.419", "O -3.275 0.802 1.446", "O 0.869 3.040 -1.210", "O -1.475 -2.893 2.511", "O -1.501 -0.990 0.705", "H -0.276 0.280 2.450", "H 1.693 -2.029 -0.284", "H 1.112 3.348 -2.101", "H 4.108 0.774 -2.862", "H 3.153 -1.506 -2.222", "H 1.641 0.258 -3.289", "H -1.480 0.573 -1.118", "H -4.012 0.880 0.818", "H -2.869 1.684 1.461", "H 1.721 2.091 -0.813", "H 0.092 2.435 -1.321", "H -0.689 -2.827 3.078", "H -1.413 -3.774 2.107", "H -2.192 -0.315 0.994", "H -1.480 -1.727 1.393"]}, "run_times": ["search by a learned potential (OrbMol-v2) plus a model of solvation (25 atoms): 936 s on 32 vCPUs (AMD EPYC).", "convergence of saddles, with the descents to their ends, by B3LYP-D4 in C-PCM water, in PySCF, 9 runs (25 atoms): 450 to 1,798 s each on 8 vCPUs (AMD EPYC, Intel Xeon).", "relaxation of the lowest candidates by B3LYP-D4 in C-PCM water, in PySCF, 4 runs (25 atoms): 368 to 512 s each on 8 vCPUs (AMD EPYC, Intel Xeon).", "vibrations by B3LYP-D4 in C-PCM water, in PySCF, 9 runs (12 to 25 atoms): 142 to 1,183 s each on 16 vCPUs (AMD EPYC, Intel Xeon).", "def2-TZVPD single points in PySCF, in four functionals in SMD water, and in ωB97M-V also in C-PCM and a vacuum, 18 runs (3 to 25 atoms): 18 to 1,204 s each on 4 vCPUs (AMD EPYC, Intel Xeon).", "search by a learned potential (OrbMol-v2) plus a model of solvation, 2 runs (12 to 13 atoms): 49 to 310 s each on 16 vCPUs (AMD EPYC).", "relaxation of the lowest candidates by B3LYP-D4 in C-PCM water, in PySCF, 5 runs (3 to 13 atoms): 17 to 239 s each on 4 vCPUs (AMD EPYC, Intel Xeon).", "vibrations by B3LYP-D4 in C-PCM water, in PySCF, 4 runs (3 to 13 atoms): 7 to 149 s each on 4 vCPUs (AMD EPYC, Intel Xeon).", "search by a learned potential (OrbMol-v2) plus a model of solvation, 3 runs (3 to 9 atoms): 10 to 198 s each on 4 vCPUs (AMD EPYC, Intel Xeon)."]}